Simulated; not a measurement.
{"formula": "CeCl2F4", "space_group": "P2/m", "property": "a calculation that gave no result", "of": {"calculation": "magnetocrystalline anisotropy", "settings": {"functional": "r2SCAN", "self-consistent": false}}, "method": {"name": "magnetocrystalline anisotropy, for the crystal as relaxed in r²SCAN+rVV10", "program": "dft"}, "notes": ["The remaining notes are on the crystal's structure and ground state.", "r²SCAN leaves the 4f electron of trivalent Ce at the Fermi level, which can make an insulator a metal. A partly filled 4f shell has several states in r²SCAN, and a calculation can end in one that is up to 0.1 eV per atom above the lowest.", "Without a U, r²SCAN+rVV10 can turn an insulating oxide or halide with moments into a metal.", "r²SCAN+rVV10 can give a metal moments that are too large, or that the real one lacks, and can choose the wrong order."], "caution": "The crystal's structure or ground state is in some doubt; see the notes after the results.", "structure": {"cell": {"a": 3.853, "b": 3.808, "c": 9.533, "beta": 98.68}, "sites": [["Ce", "1a", 0, 0, 0], ["Cl", "2m", 0.1359, 0, 0.5973], ["F", "2m", 0.4531, 0, 0.8701], ["F", "2n", 0.0474, 0.5, 0.1304]], "relaxed_in": "r²SCAN+rVV10", "starting_structure": "a calculated one from the Alexandria database"}, "ground_state": {"method": "r²SCAN+rVV10", "program": "dft", "energy_above_hull_meV_per_atom": 75, "magnetic_order": "ferrimagnetic", "kind_of_order_is_decided_in_this_method": false}, "notes_on_the_results": {"notes": ["The anisotropy is not settled, since the spins' response to spin–orbit coupling could not be solved.", "The remaining notes are on the crystal's structure and ground state.", "The crystal's relaxation began in space group P-1 with 7 atoms in the primitive cell, and ended within 0.03 Å of the higher symmetry of space group P2/m.", "The magnetic order is undecided, since the lowest states are too close to rank with confidence."]}, "run_times": {"this_calculation": ["r²SCAN single point with force-theorem magnetic anisotropy, stopped by an error (7 atoms, 288 k-points, spin-polarised): 50 s on 16 vCPUs (Intel Xeon)."]}}